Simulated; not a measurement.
{"formula": "MnPd8Zn2", "space_group": "C2/m", "property": "electric field gradients and quadrupole couplings", "method": {"name": "r²SCAN", "program": "our DFT code", "known_error": "In our tests on 74 crystals, none a known magnet or with a U, 83 quadrupole couplings lay typically 10% from the measured ones, but small ones can be far off, and in four salts with nearly degenerate d orbitals Fe's Mössbauer splittings were mostly 1.6 to 3 times too large."}, "notes": ["The gradients are for atoms at rest. Vzz is the tensor's principal value of largest size. A coupling is the size of eQVzz/h, for the isotope's tabulated quadrupole moment Q (Stone, IAEA, INDC(NDS)-0833, 2021). A site's number counts its element's sites in the structure's order.", "The gradients are those of the magnetic state, whose order, uneven filling of the orbitals or slight distortion can give a site a gradient or an asymmetry that the structure's symmetry forbids. Where it makes a site's atoms differ, the largest is given. An NQR line leaves out the hyperfine field of that order, which would split it.", "The remaining notes are on the crystal's structure and ground state.", "A non-collinear magnetic order, of which none was calculated, may be lower.", "r²SCAN can give a metal moments that are too large, or that the real one lacks, and can choose the wrong order."], "caution": "Some of these results are doubtful; see the notes after them.", "structure": {"cell": {"a": 13.697, "b": 3.988, "c": 6.178, "beta": 107.5}, "sites": [["Mn", "2a", 0, 0, 0], ["Pd", "4i", 0.0993, 0, 0.4619], ["Pd", "4i", 0.1798, 0, 0.9203], ["Pd", "4i", 0.3559, 0, 0.8003], ["Pd", "4i", 0.4561, 0, 0.2702], ["Zn", "4i", 0.2762, 0, 0.3522]], "relaxed_in": "r²SCAN", "starting_structure": "a calculated one from the Alexandria database"}, "values": {"sites": {"Mn": {"Vzz_1e21_V_per_m2": -0.71, "asymmetry": 0.58, "Vzz_axis": "towards a neighbouring Pd", "isotope": "55Mn", "quadrupole_coupling_size_MHz": 5.69, "highest_NQR_line_MHz": 1.61}, "Pd1": {"Vzz_1e21_V_per_m2": 2.75, "asymmetry": 0.34, "isotope": "105Pd", "quadrupole_coupling_size_MHz": 43.9, "highest_NQR_line_MHz": 12.9}, "Pd2": {"Vzz_1e21_V_per_m2": 1.83, "asymmetry": 0.15, "isotope": "105Pd", "quadrupole_coupling_size_MHz": 29.2, "highest_NQR_line_MHz": 8.71}, "Pd3": {"Vzz_1e21_V_per_m2": -3.72, "asymmetry": 0.77, "isotope": "105Pd", "quadrupole_coupling_size_MHz": 59.4, "highest_NQR_line_MHz": 16.3}, "Pd4": {"Vzz_1e21_V_per_m2": -1.8, "asymmetry": 0.9, "isotope": "105Pd", "quadrupole_coupling_size_MHz": 28.8, "highest_NQR_line_MHz": 7.73}, "Zn": {"Vzz_1e21_V_per_m2": -1.65, "asymmetry": 0.1, "isotope": "67Zn", "quadrupole_coupling_size_MHz": 4.88, "highest_NQR_line_MHz": 1.46}}}, "ground_state": {"method": "r²SCAN", "program": "our DFT code", "energy_above_hull_meV_per_atom": 22, "magnetic_order": "antiferromagnetic"}, "notes_on_the_results": {"notes": ["By Löwdin's projections, Mn's d orbitals hold 5.39 electrons, and dxy + dx²−y² − (dxz + dyz)/2 − dz² is −0.01, with z along the axis of Vzz. These counts move charge from anions to cations, so they compare only between sites with like neighbours, and to about 0.03 electron. A positive imbalance makes Vzz more positive, but uneven p orbitals, which aren't counted, often outweigh it.", "The gradient at Pd1, Pd2, Pd3 and Pd4 is what is left of large parts that cancel. In our repeats of gradients over 0.3 × 10²¹ V/m² that passed our other checks, our DFT code's and VASP's sizes differed by over a quarter at 3 of 36 sites of Pd and 12 of 55 of Pt.", "At Pd1, Pd2, Pd3, Pd4 and Zn, a coarser mesh of k-points may change the gradient by up to a quarter, or by 0.04 × 10²¹ V/m² where it is small.", "Where the asymmetry is near 1, Vzz's sign and axis say little."]}, "run_times": {"this_property": ["Our DFT code, r²SCAN single point with electric field gradients, 2 runs (22 atoms, spin-polarised): 1.9 min (320 k-points) and 4.9 min (735 k-points) on 16 vCPUs (Intel Xeon).", "Our DFT code, r²SCAN single point (22 atoms, 320 k-points, spin-polarised): 2.6 min on 16 vCPUs (Intel Xeon).", "Together these used 2.5 vCPU-hours."]}}